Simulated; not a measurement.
{"formula": "BaCo(PO4)2", "space_group": "C2/m", "property": "a calculation that gave no result", "of": {"calculation": "magnetocrystalline anisotropy", "settings": {"functional": "r2SCAN", "self-consistent": false}}, "method": {"name": "magnetocrystalline anisotropy, for the crystal as relaxed in r²SCAN+U (U = 2.3 eV on Co)", "program": "dft"}, "notes": ["The remaining notes are on the crystal's structure and ground state.", "In our tests on oxides, the gap in r²SCAN with a U missed measured ones by 0.5 eV on average, and was about as often too wide as too narrow.", "r²SCAN+U can choose the wrong magnetic order, or give one to a crystal that really has none."], "structure": {"cell": {"a": 7.797, "b": 5.1, "c": 7.704, "beta": 95.92}, "sites": [["Ba", "2a", 0, 0, 0], ["Co", "2c", 0, 0, 0.5], ["P", "4i", 0.3744, 0, 0.6925], ["O", "4i", 0.2332, 0, 0.5372], ["O", "4i", 0.3188, 0, 0.8754], ["O", "8j", 0.0123, 0.2519, 0.3223]], "relaxed_in": "r²SCAN+U (U = 2.3 eV on Co)", "starting_structure": "a guess, made by putting other elements into a structure that a learned potential had relaxed, and scaling its cell"}, "ground_state": {"method": "r²SCAN+U", "program": "dft", "energy_above_hull_meV_per_atom": 79, "magnetic_order": "antiferromagnetic"}, "notes_on_the_results": {"notes": ["The anisotropy is not settled, since second variation comes out unstable, and self-consistent runs alone aren't made for an order of so low a symmetry. The finest k-mesh has 72 points, with a smearing of 0.05 eV. An unstable response may be the method's fault, or the calculated collinear order may be no minimum."]}, "run_times": {"this_calculation": ["r²SCAN single point with force-theorem magnetic anisotropy, stopped by an error, 3 runs (24 atoms, 72 k-points, spin-polarised): 64 s to 1.9 min each on 16 vCPUs (AMD EPYC), summing to 4.3 min.", "r²SCAN single point (24 atoms, 72 k-points, spin-polarised): 49 s on 16 vCPUs (AMD EPYC).", "pymatgen, Ewald sums of magnetic dipoles: 1 s on 4 vCPUs (AMD EPYC).", "Together these used 82 vCPU-minutes."]}}